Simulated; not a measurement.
{"formula": "HfZrO4", "space_group": "P2_1/c", "property": "lattice thermal conductivity", "of": {"temperature_K": 300}, "method": {"name": "the phonons' Boltzmann equation with three-phonon, four-phonon and isotope scattering, and wave-like tunnelling between branches, on forces from r²SCAN", "program": "The DFT code, phono3py 4.13 and FourPhonon 1.3, with our own scripts for the force constants", "known_error": "In our test of r²SCAN near 300 K on 44 crystals that are bonded in three dimensions, it lay typically 13% above single crystals' measured values and 50% above polycrystals', and one in ten was off by a factor of 2."}, "notes": ["Hf and Zr are ordered here on sites with like surroundings, over which a real sample may mix them at random. The conductivity is the ordered model's. Scattering by disorder is left out, so the disordered alloy's may be several times lower, above all where it mixes unlike masses.", "The conductivity is a mean over directions, for the perfect lattice as it is at 0 K, whether or not that survives to this temperature.", "The force constants were fitted to the forces in 118 randomly displaced supercells, with Born charges found by perturbation theory with r²SCAN.", "The strongest bonds set the cubic forces' share, which says little of a loosely held atom.", "The carriers' medians are weighted by the heat that each mode carries, and that of the free path needn't be the product of the other two. These medians follow whichever modes still carry the heat, so more scattering can raise them.", "Branches are counted from the lowest at each wavevector.", "The phonons' mesh has 729 wavevectors, and a listed mode's share of the heat is that of all its equivalent wavevectors together. The modes nearest Γ also stand for the longer waves that the mesh misses, so their shares, and those of the lowest frequencies, depend on the mesh.", "Tunnelling between branches is in the conductivity, and is left out of the shares of the heat and of the medians.", "The grains' walls are taken to scatter every phonon. The values by axis within one grain have the bulk crystal's tunnelling.", "Wavevectors q are in the reciprocal axes of the conventional cell.", "The values leave out spin–orbit coupling.", "The remaining notes are on the crystal's structure and ground state.", "The gap in r²SCAN is typically 20 to 30% too narrow, by our tests."], "caution": "The crystal's structure or ground state is in some doubt; see the notes after the results.", "values": {"conductivity_W_per_m_K": 14, "conductivity_by_axis_W_per_m_K": {"a": 14, "b": 13, "c": 15}, "principal_conductivities_W_per_m_K": [13, 13, 17], "isotopically_pure_conductivity_W_per_m_K": 15, "conductivity_in_100_nm_grains_W_per_m_K": 9.1, "conductivity_by_axis_within_one_100_nm_grain_W_per_m_K": {"a": 8.8, "b": 7.9, "c": 9.7}, "frequency_below_which_heat_is_carried_in_100_nm_grains_cm-1": {"50%": 112, "90%": 285}, "percent_of_heat_by_the_lowest_three_branches_in_100_nm_grains": 43, "lattice_thermal_diffusivity_mm2_per_s": 5.7, "isochoric_heat_capacity_MJ_per_m3_K": 2.52, "heat_carriers": {"median_free_path_nm": 32, "median_speed_km_per_s": 3.4, "median_lifetime_ps": 10, "percent_of_heat_capacity_that_carries_half_the_heat": 1.7}, "frequency_below_which_heat_is_carried_cm-1": {"50%": 76, "90%": 234}, "percent_of_heat_by_frequency_cm-1": {"0 to 50": 26, "50 to 100": 34, "100 to 150": 20, "150 to 200": 7, "200 to 250": 3, "250 to 300": 4, "300 to 350": 2, "over 350": 3}, "percent_of_heat_by_branch": {"1": 28, "2": 16, "3": 17, "4": 4, "5": 8, "6": 6, "7 to 36": 22}, "modes_that_carry_the_most_heat": [{"branch": 3, "at": "q = (1/9, 0, 0)", "equivalent_wavevectors": 2, "frequency_cm-1": 52, "speed_km_per_s": 7.6, "lifetime_ps": 60, "percent_of_heat": 3.0}, {"branch": 3, "at": "q = (0, 0, 1/9)", "equivalent_wavevectors": 2, "frequency_cm-1": 51, "speed_km_per_s": 7.5, "lifetime_ps": 56, "percent_of_heat": 2.7}, {"branch": 1, "at": "q = (0, 1/9, 0)", "equivalent_wavevectors": 2, "frequency_cm-1": 28, "speed_km_per_s": 3.5, "lifetime_ps": 180, "percent_of_heat": 2.4}, {"branch": 1, "at": "q = (1/9, 0, −1/9)", "equivalent_wavevectors": 2, "frequency_cm-1": 28, "speed_km_per_s": 3.5, "lifetime_ps": 170, "percent_of_heat": 1.9}, {"branch": 1, "at": "q = (0, 0, 1/9)", "equivalent_wavevectors": 2, "frequency_cm-1": 26, "speed_km_per_s": 3.6, "lifetime_ps": 160, "percent_of_heat": 1.9}, {"branch": 1, "at": "q = (0, 1/9, 1/9)", "equivalent_wavevectors": 4, "frequency_cm-1": 32, "speed_km_per_s": 3.6, "lifetime_ps": 75, "percent_of_heat": 1.6}, {"branch": 1, "at": "q = (1/9, 1/9, 0)", "equivalent_wavevectors": 4, "frequency_cm-1": 32, "speed_km_per_s": 3.7, "lifetime_ps": 67, "percent_of_heat": 1.5}, {"branch": 1, "at": "q = (1/9, 0, 0)", "equivalent_wavevectors": 2, "frequency_cm-1": 25, "speed_km_per_s": 3.5, "lifetime_ps": 130, "percent_of_heat": 1.4}], "heat_capacity_weighted_anharmonic_linewidth_percent_of_frequency": 1.8, "cubic_forces_at_classical_thermal_displacements_percent_of_harmonic": 14, "four_phonon_percent_of_heat_carrying_phonons_scattering": 6, "tunnelling_percent_of_conductivity": 3}, "structure": {"cell": {"a": 5.834, "b": 4.853, "c": 5.833, "beta": 112.55}, "sites": [["Hf", "2a", 0, 0, 0], ["Zr", "2d", 0.5, 0, 0.5], ["O", "4e", 0.151, 0.1963, 0.3452], ["O", "4e", 0.3456, 0.6929, 0.6507]], "relaxed_in": "r²SCAN", "starting_structure": "a calculated one from the Materials Project"}, "ground_state": {"method": "r²SCAN", "program": "dft", "energy_above_hull_meV_per_atom": 52, "magnetic_order": "none"}, "notes_on_the_results": {"notes": ["The direction of the lowest principal value lies along b.", "The conductivity would be 6% higher without four-phonon scattering, and 1% higher in the relaxation-time approximation.", "Our own correction for the longest sound waves, which phono3py's mesh samples poorly, gives 12% of the conductivity.", "Tunnelling isn't calculated again for the mean values without four-phonon scattering, with one isotope of each element and in grains, but is held at 0.42 W/(m K).", "By the fitted force constants, the lowest optical mode at Γ is 92 cm⁻¹, with 55% of its kinetic energy on Hf and 39% on Zr; and the lowest mode of the waves that double the cell, at q = (1/2, 1/2, 1/2), is 56 cm⁻¹, with 63% of its kinetic energy on Hf and 30% on Zr.", "A separate calculation of its harmonic spectrum, by frozen waves, found no imaginary mode at its own wavevectors.", "The remaining notes are on the crystal's structure and ground state.", "Another structure of this formula, one from the Materials Project in space group I4_1md, lies 14 meV per atom below the crystal."]}, "run_times": {"this_property": ["Drawing of randomly displaced supercells: 2 s on 4 vCPUs (AMD EPYC).", "r²SCAN single point, 62 runs: from 9 s (36 atoms, 6 k-points) to 46 s (48 atoms, 2×2×2 k-mesh) on 4 vCPUs (AMD EPYC), summing to 24 min.", "r²SCAN single point, 60 runs: from 10 s (60 atoms, 6 k-points) to 25 s (60 atoms, 12 k-points) on 16 vCPUs (AMD EPYC), summing to 15 min.", "r²SCAN DFPT permittivity and Born charges with their ground state (12 atoms, 64 k-points, further k-points of its own for the field's response): 25 s on 4 vCPUs (AMD EPYC 9R45).", "phono3py and FourPhonon, phonon Boltzmann transport with three-phonon scattering and randomly sampled four-phonon processes, after a fit of force constants to given forces (12 atoms, 729 three-phonon q-points): 6.5 min on 16 vCPUs (Intel Xeon).", "Together these used 7.4 vCPU-hours."]}}